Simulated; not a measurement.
{"formula": "Ba3CrN3", "space_group": "Cmcm", "property": "orbital make-up of the electronic states", "method": {"name": "r²SCAN, with Löwdin's projections of the states", "program": "our DFT code", "known_error": "In our tests on 61 crystals, our DFT code and VASP agreed within 0.05 eV on a centre and 1 point on a share nine times in ten, but another choice of orbitals often changes a share by 10 to 60% of itself, and typically moves a centre by 0.1 eV, or by 0.3 for an early metal's d and 0.7 for a metal's p."}, "notes": ["Our DFT code projects the states on free atoms' orbitals, made orthogonal by Löwdin's method, and our own script averages over energy, so counts and shares are approximate.", "A shell's centre is the mean energy of the middle 80% of its filled states, over all its element's atoms, and its marks are the means around their 10% and 90% points. Its count includes its share of the bonds, so a formally empty shell has one too.", "What a shell has below the lowest energy that is counted, as in the 2s bands of N, O and F, is left out, so its count can be short.", "Energies are from the Fermi level, and states are counted down to −12 eV, or −17 for Ba 5p. A shell may have gaps between its marks, so its centre is a mean and needn't be a level. Weight in a distant band can pull a mark far out, and the centre too.", "Densities of states are of both spins, and are converged to about 5%, except beside narrow peaks and in dips. Those at the Fermi level are averaged over about 0.1 eV, so beside a steep edge they take in its tail.", "The rest of the states lies in shells that aren't named, such as most elements' outer s, or in no orbital, as between the atoms. Most metals' empty p shells aren't projected on, so their neighbours' counts and shares take in part of that weight.", "The empty d shell of Ba is projected on for the shares, and not for the counts.", "The d shell of Ba is wide enough to take in part of the neighbours' states, so its weight at the Fermi level can be too high.", "These states are calculated without spin–orbit coupling, which would split Ba 5p."], "caution": "The crystal's structure or ground state is in some doubt; see the notes after the results.", "structure": {"cell": {"a": 9.045, "b": 11.136, "c": 5.839}, "sites": [["Ba", "4c", 0, 0.1105, 0.25], ["Ba", "8g", 0.1999, 0.3823, 0.25], ["Cr", "4c", 0, 0.7067, 0.25], ["N", "4c", 0, 0.8659, 0.25], ["N", "8g", 0.1718, 0.6375, 0.25]], "relaxed_in": "r²SCAN", "starting_structure": "a guess, made by putting other elements into another crystal's structure, and relaxing or resizing it with learned potentials"}, "values": {"filled_shells": {"Ba 5p": {"electrons_per_atom": 5.9, "centre_eV": -14.13, "lower_mark_eV": -15.6, "upper_mark_eV": -13.2}, "Cr 3d": {"electrons_per_atom": 4.5, "centre_eV": -3.47, "lower_mark_eV": -4.8, "upper_mark_eV": -1.2}, "N 2p": {"electrons_per_atom": 4.3, "centre_eV": -3.64, "lower_mark_eV": -4.7, "upper_mark_eV": -2.5}}, "states_at_the_fermi_level_per_eV_per_atom": 0.37, "mean_states_per_eV_per_atom_in_ranges_from_the_fermi_level": {"−1.5 to 0 eV": 0.14, "−0.3 to 0 eV": 0.31, "0 to 0.3 eV": 0.58, "0 to 1.5 eV": 0.68}, "shares_at_the_fermi_level_percent": {"Ba 5d": 56, "Cr 3d": 28, "N 2p": 10, "the rest": 5}, "states_at_the_fermi_level_per_eV_per_atom_of_its_element": {"Ba 5d": 0.49, "Cr 3d": 0.72, "N 2p": 0.09}}, "ground_state": {"method": "r²SCAN", "program": "our DFT code", "energy_above_hull_meV_per_atom": 125, "magnetic_order": "antiferromagnetic", "kind_of_order_is_decided_in_this_method": false}, "notes_on_the_results": {"notes": ["Within 1.5 eV of the Fermi level the density of states, per eV and atom and averaged over about 0.1 eV, is highest (0.78) at +0.70 eV. Unaveraged, it is under 0.002, as in a gap or a very light band, from about −1.28 to −0.73 eV.", "The remaining notes are on the crystal's structure and ground state.", "The crystal lies 125 meV per atom above another structure of this formula, one from the Materials Project in space group P6_3/m.", "The magnetic order is undecided, since the lowest states are too close to rank with confidence. DFT often gives a metal weak moments that the real one lacks, so this one's may not be real."]}, "run_times": {"this_property": ["Our DFT code, r²SCAN single point with density of states, 2 runs (28 atoms, 75 k-points, 600-point k-mesh for the density of states, spin-polarised): 2.5 min each on 16 vCPUs (AMD EPYC).", "Of these, the runs added for the analysis of the shells (methods run: r²SCAN) used 40 vCPU-minutes.", "Of these, the runs added for the analysis of the Fermi level (methods run: r²SCAN) used 39 vCPU-minutes.", "A calculation may also rest on runs that weren't added for it."]}}